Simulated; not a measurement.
{"formula": "CuZnPdF6", "space_group": "C2/c", "property": "magnetic ground state among collinear orders", "method": {"name": "r²SCAN+U (U = 3 eV on Cu)", "program": "dft", "known_error": "It can choose the wrong order, or give one to a crystal that really has none, and on three antiferromagnets of divalent Cu in our tests, r²SCAN with a U made the strongest coupling 1.3 to 1.9 times the measured one. Its competing phases and elements may have used one too. Put on one zero, their energies agreed within 0.13 meV per atom in nine of ten, but about one magnetic run in fifty ended in another state."}, "notes": ["The moments are spins alone, and a site's is that within a sphere whose radius is about 0.4 of its atom's shortest bond.", "A label such as F2 counts that element's sites, in the structure's order.", "Where Cu is beyond divalent, the gap and the moments can be false: r²SCAN with a U gave both to LaCuO₃, whose films are paramagnetic metals (Wang et al., arXiv:2504.07369, 2025).", "With a U, an order of the d orbitals can distort a crystal far more than it really does."], "caution": "Some of these results are doubtful; see the notes after them.", "values": {"magnetic_order": "ferrimagnetic", "kind_of_order_is_decided_in_this_method": true, "net_moment_μB_per_formula_unit": 1.0, "magnetisation_T": 0.11, "site_moments_μB": {"Cu": -0.79, "Pd": 1.42, "F2": 0.07}, "list_of_orders": [{"order": "the ground state's order (spins opposed in all of the Cu–Pd pairs at 3.71 Å, all at 3.80 Å and none of the Cu–Cu pairs at 5.43 Å)", "energy_meV_per_magnetic_atom": 0}, {"order": "spins opposed in half of the Cu–Pd pairs at 3.71 Å, all at 3.80 Å and half of the Cu–Cu pairs at 5.43 Å", "energy_meV_per_magnetic_atom": 2.5}, {"order": "spins opposed in all of the Cu–Pd pairs at 3.71 Å, half at 3.80 Å and half of the Cu–Cu pairs at 5.43 Å", "energy_meV_per_magnetic_atom": 4.4}]}, "structure": {"cell": {"a": 5.38, "b": 8.85, "c": 9.219, "beta": 92.05}, "sites": [["Cu", "4e", 0, 0.3285, 0.25], ["Zn", "4e", 0, 0.6675, 0.25], ["Pd", "4a", 0, 0, 0], ["F", "8f", 0.1513, 0.4906, 0.3646], ["F", "8f", 0.1602, 0.1767, 0.8741], ["F", "8f", 0.1717, 0.1721, 0.3613]], "relaxed_in": "r²SCAN+U (U = 3 eV on Cu)", "starting_structure": "a calculated one from the Alexandria database"}, "ground_state": {"method": "r²SCAN+U", "program": "dft", "energy_above_hull_meV_per_atom": 30}, "notes_on_the_results": {"notes": ["By their coarse meshes of k-points, the list's energies can be several meV off.", "The crystal's relaxation began in space group P-31c with 18 atoms in the primitive cell, and didn't keep that symmetry.", "Spins are opposed in all of the Cu–Pd pairs at 3.71 Å and in all at 3.80 Å.", "This is the lowest state found from 12 collinear starts. The list's distances and energies, per Cu or Pd atom, are from rougher runs with fewer k-points, on the structure relaxed from parallel spins. Some spins of a parallel start turned over by themselves, so there is no relaxed parallel state to compare with. The list leaves out further states, from +9.3 up.", "The electrons with a U may settle in several states, and this is the lowest that a search found in this cell. The orbitals with a U have less symmetry than the starting structure, and the atoms were free to follow. A run that starts from free atoms' orbitals, with high parallel spins, ends instead in a metal. That lies 46 meV per atom above the lowest state that a search of the orbitals finds, with both on a starting guess that a learned potential had relaxed and DFT hadn't.", "The crystal has moments on Pd, which has no U, and in our tests on such compounds the gap in r²SCAN+U was typically a third of HSE06's."]}}